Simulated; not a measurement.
{"series": "Core levels of α-quartz SiO₂(0001)", "what_changes": "how the surface is ended", "about": "These values are gathered from the members' own records, and the series may have further members that aren't given here. A pair of members is compared in the methods that have both. The methods disagree on it if two put it in opposite orders, each by more than any stated margin, and it's otherwise too close to tell if one is within that margin. Signs are counted likewise. A percentage is null where the mean size is within the margin. Agreement between methods doesn't show that they're right.", "quantities": [{"quantity": "shift from the substrate's own line, of a top atom of the substrate's anion, in eV", "methods_and_checks": ["Plane-wave PAW DFT in VASP 6.6.1, as the difference of total energies with and without a core hole, corrected on a surface for the hole's periodic images. Each functional takes the same structure, which r²SCAN+rVV10 in our DFT code relaxed, mostly from a learned potential's proposal. Each element's binding energies are tied to one measured line, so the functionals' agreement on their size shows little, and it's their changes between members that test them. The runs have a frozen core, and on our test molecules r²SCAN's 2p shifts of Al, Si, P and S were on average 6 to 7% larger than all-electron PySCF's, by up to 0.6 eV, and some metals' were off by as large a share or more. A small shift whose initial- and final-state parts nearly cancel can be off by a larger one. A member with unlike atoms of an element gives the sort that its note names. Unless the quantity names an element, that atom can be of another element from one member to the next, as the one that binds comes first. Outside metals each face has its own zero, its vacuum level, so a change of binding energy between faces includes that of their potentials, and spectra wouldn't show it as it stands. Members can differ in their site and coverage, and their own records have the known errors."], "members": [{"member": "bare α-quartz SiO₂(0001), closed by siloxane bridges", "note": "1s of O bonded to 2 Si; only the highest 21 of the 35 such atoms; its sort is unchecked against measurements", "r²SCAN": 0.32, "HSE06": 0.33, "PBEsol": 0.35}, {"member": "α-quartz SiO₂(0001) with 9.7 F per nm²", "note": "1s of O bonded to 2 Si; only the highest 7 of the 14 such atoms; its sort is unchecked against measurements", "r²SCAN": 0.28, "HSE06": 0.28, "PBEsol": 0.29}, {"member": "α-quartz SiO₂(0001) with 9.7 geminal silanols per nm²", "note": "1s of O bonded to H and Si; its sort is unchecked against measurements", "r²SCAN": 0.31, "HSE06": 0.31, "PBEsol": 0.3}], "agreement": {"margin": 0.1, "all methods": {"on_each_member's_sign": {"agree": 3, "disagree": 0}, "on_each_pair's_order": {"agree": 0, "disagree": 0, "too_close_to_tell": 3}}, "HSE06 against r²SCAN": {"on_each_member's_sign": {"agree": 3, "disagree": 0}, "on_each_pair's_order": {"agree": 0, "disagree": 0, "too_close_to_tell": 3}, "mean_difference": 0.00333, "mean_absolute_difference_as_percent_of_the_mean_size": 1.1, "mean_absolute_difference_in_changes_between_members_as_percent_of_their_mean_size": null}, "PBEsol against r²SCAN": {"on_each_member's_sign": {"agree": 3, "disagree": 0}, "on_each_pair's_order": {"agree": 0, "disagree": 0, "too_close_to_tell": 3}, "mean_difference": 0.01, "mean_absolute_difference_as_percent_of_the_mean_size": 5.5, "mean_absolute_difference_in_changes_between_members_as_percent_of_their_mean_size": null}}}, {"quantity": "shift from the substrate's own line, of a top atom of the substrate's cation, metal or semiconductor, in eV", "methods_and_checks": ["Plane-wave PAW DFT in VASP 6.6.1, as the difference of total energies with and without a core hole, corrected on a surface for the hole's periodic images. Each functional takes the same structure, which r²SCAN+rVV10 in our DFT code relaxed, mostly from a learned potential's proposal. Each element's binding energies are tied to one measured line, so the functionals' agreement on their size shows little, and it's their changes between members that test them. The runs have a frozen core, and on our test molecules r²SCAN's 2p shifts of Al, Si, P and S were on average 6 to 7% larger than all-electron PySCF's, by up to 0.6 eV, and some metals' were off by as large a share or more. A small shift whose initial- and final-state parts nearly cancel can be off by a larger one. A member with unlike atoms of an element gives the sort that its note names. Unless the quantity names an element, that atom can be of another element from one member to the next, as the one that binds comes first. Outside metals each face has its own zero, its vacuum level, so a change of binding energy between faces includes that of their potentials, and spectra wouldn't show it as it stands. Members can differ in their site and coverage, and their own records have the known errors."], "members": [{"member": "bare α-quartz SiO₂(0001), closed by siloxane bridges", "note": "2p3/2 of Si bonded to 4 O; its sort is unchecked against measurements", "r²SCAN": -0.09, "HSE06": -0.09, "PBEsol": -0.06}, {"member": "α-quartz SiO₂(0001) with 9.7 F per nm²", "note": "2p3/2 of Si bonded to 2 F and 2 O; its sort is unchecked against measurements", "r²SCAN": 0.68, "HSE06": 0.69, "PBEsol": 0.65}, {"member": "α-quartz SiO₂(0001) with 9.7 geminal silanols per nm²", "note": "2p3/2 of Si bonded to 4 O; only the highest 7 of the 14 such atoms; its sort is unchecked against measurements", "r²SCAN": 0.0, "HSE06": 0.01, "PBEsol": 0.03}], "agreement": {"margin": 0.1, "all methods": {"on_each_member's_sign": {"agree": 1, "disagree": 0, "too_close_to_tell": 2}, "on_each_pair's_order": {"agree": 2, "disagree": 0, "too_close_to_tell": 1}}, "HSE06 against r²SCAN": {"on_each_member's_sign": {"agree": 1, "disagree": 0, "too_close_to_tell": 2}, "on_each_pair's_order": {"agree": 2, "disagree": 0, "too_close_to_tell": 1}, "mean_difference": 0.00667, "mean_absolute_difference_as_percent_of_the_mean_size": 2.6, "mean_absolute_difference_in_changes_between_members_as_percent_of_their_mean_size": 1.3}, "PBEsol against r²SCAN": {"on_each_member's_sign": {"agree": 1, "disagree": 0, "too_close_to_tell": 2}, "on_each_pair's_order": {"agree": 2, "disagree": 0, "too_close_to_tell": 1}, "mean_difference": 0.01, "mean_absolute_difference_as_percent_of_the_mean_size": 11.7, "mean_absolute_difference_in_changes_between_members_as_percent_of_their_mean_size": 7.8}}}]}